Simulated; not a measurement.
{"formula": "YPt2Ga3", "space_group": "C2/m", "property": "orbital make-up of the electronic states", "method": {"name": "r²SCAN, with Löwdin's projections of the states", "program": "our DFT code", "known_error": "In our tests on 61 crystals, our DFT code and VASP agreed within 0.05 eV on a centre and 1 point on a share nine times in ten, but another choice of orbitals often changes a share by 10 to 60% of itself, and typically moves a centre by 0.1 eV, or by 0.3 for an early metal's d and 0.7 for a metal's p."}, "notes": ["Our DFT code projects the states on free atoms' orbitals, made orthogonal by Löwdin's method, and our own script averages over energy, so counts and shares are approximate.", "A shell's centre is the mean energy of the middle 80% of its filled states, over all its element's atoms, and its marks are the means around their 10% and 90% points. Its count includes its share of the bonds, so a formally empty shell has one too.", "Energies are from the Fermi level, and states are counted down to −12 eV, or −17 for Y 4d, Ga 4s and Ga 4p. A shell may have gaps between its marks, so its centre is a mean and needn't be a level. Weight in a distant band can pull a mark far out, and the centre too.", "Densities of states are of both spins, and are converged to about 5%, except beside narrow peaks and in dips. Those at the Fermi level are averaged over about 0.1 eV, so beside a steep edge they take in its tail.", "The rest of the states lies in shells that aren't named, such as most elements' outer s, or in no orbital, as between the atoms. Most metals' empty p shells aren't projected on, so their neighbours' counts and shares take in part of that weight.", "The d shell of Y is wide enough to take in part of the neighbours' states, so its weight in the filled states and at the Fermi level can be too high.", "These states are calculated without spin–orbit coupling, which would split Pt 5d."], "values": {"filled_shells": {"Y 4d": {"electrons_per_atom": 1.9, "centre_eV": -2.65, "lower_mark_eV": -7.0, "upper_mark_eV": -0.3}, "Pt 5d": {"electrons_per_atom": 8.9, "centre_eV": -3.85, "lower_mark_eV": -5.7, "upper_mark_eV": -2.2}, "Ga 4s": {"electrons_per_atom": 1.1, "centre_eV": -7.16, "lower_mark_eV": -10.2, "upper_mark_eV": -1.9}, "Ga 4p": {"electrons_per_atom": 2.2, "centre_eV": -3.82, "lower_mark_eV": -8.3, "upper_mark_eV": -0.6}}, "states_at_the_fermi_level_per_eV_per_atom": 0.41, "mean_states_per_eV_per_atom_in_ranges_from_the_fermi_level": {"−1.5 to 0 eV": 0.44, "−0.3 to 0 eV": 0.39, "0 to 0.3 eV": 0.38, "0 to 1.5 eV": 0.3}, "shares_at_the_fermi_level_percent": {"Ga 4p": 40, "Y 4d": 26, "Pt 5d": 21, "Ga 4s": 5, "the rest": 7}, "states_at_the_fermi_level_per_eV_per_atom_of_its_element": {"Y 4d": 0.64, "Pt 5d": 0.26, "Ga 4s": 0.045, "Ga 4p": 0.33}}, "structure": {"cell": {"a": 16.644, "b": 4.051, "c": 9.826, "beta": 103.57}, "sites": [["Y", "2a", 0, 0, 0], ["Y", "4i", 0.1503, 0, 0.7016], ["Pt", "4i", 0.2094, 0, 0.0984], ["Pt", "4i", 0.3556, 0, 0.55], ["Pt", "4i", 0.4893, 0, 0.2254], ["Ga", "2d", 0, 0.5, 0.5], ["Ga", "4i", 0.0483, 0, 0.3658], ["Ga", "4i", 0.2222, 0, 0.373], ["Ga", "4i", 0.3529, 0, 0.0629], ["Ga", "4i", 0.3614, 0, 0.8108]], "relaxed_in": "r²SCAN", "starting_structure": "a calculated one from the Alexandria database"}, "ground_state": {"method": "r²SCAN", "program": "our DFT code", "energy_above_hull_meV_per_atom": 38, "magnetic_order": "none"}, "notes_on_the_results": {"notes": ["Within 1.5 eV of the Fermi level the density of states, per eV and atom and averaged over about 0.1 eV, is highest (0.48) at −0.40 eV. Within 1.5 eV of the Fermi level it is lowest (0.25) at +1.30 eV."]}, "run_times": {"this_property": ["Our DFT code, r²SCAN single point with density of states (18 atoms, 324 k-points, 2,023-point k-mesh for the density of states): 2.3 min on 16 vCPUs (AMD EPYC)."]}}